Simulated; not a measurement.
{"formula": "BaSO4", "space_group": "Pnma", "property": "the electronic and static permittivities, Born charges and optical vibrations at Γ", "method": {"name": "the dielectric response, starting from the crystal as relaxed in r²SCAN", "program": "our DFT code", "run_in": "r²SCAN", "as_run": ["Our DFT code calculated the response to a field and the vibrations at Γ by perturbation theory in r²SCAN, for the relaxed crystal."], "by_quantity": ["birefringence: r²SCAN, of the electrons alone, at long wavelengths; in size", "refractive index: r²SCAN, of the electrons alone, at long wavelengths"], "in_general": "Perturbation theory gives the electronic permittivity and, except in most magnets, the Born charges. Where it can't take the ground state's functional, another stands in. Harmonic vibrations give the ions' part. Against measurements, r²SCAN's electronic permittivity was typically 5% off (HSE06's 2%), at worst 31% high or 66% low, and the top frequency 3%. Across 120 crystals, r²SCAN's static permittivity was typically 4% off below 20, and 21% above. Our DFT code gives the electrons' response and force constants. A repeat uses VASP. Our own scripts take slopes where runs give only forces or Berry phases, impose symmetry and sum rules, find the modes, and apply Gonze and Lee's formulas."}, "notes": ["Our DFT code calculated the response to a field and the vibrations at Γ by perturbation theory in r²SCAN, for the relaxed crystal."], "values": {"electronic_permittivity": 2.73, "static_permittivity": 11.0, "refractive_index": 1.652, "birefringence": 0.015, "lowest_optical_vibration_at_Γ_in_cm⁻¹": 49, "highest_vibration_at_Γ_without_the_longitudinal_shift_in_cm⁻¹": 1224, "highest_vibration_at_Γ_with_the_longitudinal_shift_in_cm⁻¹": 1236}, "structure": {"cell": {"a": 8.906, "b": 5.453, "c": 7.176}, "sites": [["Ba", "4c", 0.1846, 0.25, 0.1577], ["S", "4c", 0.0635, 0.25, 0.6906], ["O", "4c", 0.1852, 0.25, 0.5503], ["O", "4c", 0.4136, 0.25, 0.8942], ["O", "8d", 0.0807, 0.029, 0.8115]], "relaxed_in": "r²SCAN", "starting_structure": "a measured one from the Crystallography Open Database"}, "notes_on_the_results": {"notes": ["Electronic permittivity ε∞, with the ions held: 2.76 along a, 2.71 along b and 2.71 along c, with a mean of 2.73. Well below the gap and above the vibrations, the mean gives a refractive index of 1.652, and the birefringence is 0.015.", "Born charges in e, as means over directions: Ba +2.78, S +3.49, O1 −1.54 (principal values −2.29, −1.22 and −1.11), O2 −1.49 (principal values −2.45, −1.05 and −0.98), O3 −1.61 (principal values −2.30, −1.31 and −1.24).", "Static permittivity, with the ions free and the cell held: 8.45 along a, 16.0 along b and 8.52 along c, with a mean of 11.0. Of the 8.25 that the ions add to the mean, 3.70 comes from the vibration at 64 cm⁻¹ (kinetic energy 64% O, 25% Ba and 10% S), 0.78 from that at 107 cm⁻¹ (59% Ba and 34% O) and 0.73 from that at 84 cm⁻¹ (57% O and 39% Ba). The polar vibrations' mean frequency, weighted by what each adds and taken over inverse squares, is 84 cm⁻¹.", "Optical vibrations at Γ, without the longitudinal shift, run from 49 to 1224 cm⁻¹, and number 69. The lowest one's kinetic energy is 79% Ba and 20% O, and the highest one's 55% O and 45% S. With the field that a long polar wave brings, the highest frequency in any direction is 1236 cm⁻¹."]}, "run_times": {"this_calculation": ["Our DFT code, r²SCAN DFPT Γ-point phonons, permittivity and Born charges with their ground state (24 atoms, 36 k-points): 3.8 min on 16 vCPUs (AMD EPYC)."]}}